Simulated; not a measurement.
{"formula": "Zr2Zn", "space_group": "I4/mmm", "property": "vacancy", "of": {"defect": "Zr vacancy", "ends_as": "Zn on Zr's site beside a vacancy of Zn", "charge": 0}, "method": {"name": "r²SCAN supercell, relaxed in a fixed cell", "program": "dft", "known_error": "In 25 pure metals the vacancy's energy was 0.3 eV from the measured one on average and up to 1.1 eV off; no alloy or metallic compound was checked, and of magnetic compounds only two oxides, whose O vacancies were 0.3 and 0.9 eV too high."}, "notes": ["It is in a supercell of 48 atoms that repeats every 9.3 Å."], "caution": "Some of these results are doubtful; see the notes after them.", "structure": {"cell": {"a": 3.289, "c": 11.32}, "sites": [["Zr", "4e", 0, 0, 0.3439], ["Zn", "2a", 0, 0, 0]], "relaxed_in": "r²SCAN", "starting_structure": "a calculated one from the Materials Project"}, "values": {"formation_energy_with_its_atom_put_in_its_element_eV": 1.58, "the_same_with_no_atom_moved_eV": 2.7, "element_as": "ω-Zr (space group P6/mmm, lower in r²SCAN than its usual form)", "change_of_net_moment_muB": 0.0}, "ground_state": {"method": "r²SCAN", "program": "dft", "energy_above_hull_meV_per_atom": 18, "magnetic_order": "none"}, "notes_on_the_results": {"notes": ["Relaxing moves the nearest atoms: 4 Zn by 0.12 to 2.77 Å inwards; 8 Zr by 0.02 to 0.18 Å inwards. One Zn atom moves into the empty site and leaves its own, so the defect is an antisite beside a vacancy of Zn. The distances that shorten by 0.4 Å or more, to under 3.6 Å, are 2 Zn–Zr from 5.10 to 2.98 Å, 1 Zn–Zr from 6.06 to 3.00 Å, 1 Zn–Zr from 3.89 to 3.06 Å, 2 Zn–Zr from 5.49 to 3.23 Å and 1 Zn–Zn from 4.65 to 2.79 Å.", "The final run's finer k-points lowered the vacancy's energy by 0.08 eV, which is included. A learned potential (PET-OMat) gave DFT its first guess, and found no other low minimum by pushing the atoms around this vacancy. The potential also relaxed nearby atoms of other elements into the empty site. Only its lowest result was a further starting structure for DFT, with one Zn moved in from 2.9 Å away. That led to the lowest form. A form with the site still empty could persist behind a barrier, which wasn't calculated. Such a search can miss a still lower form. Also relaxed: the same site from its first guess, 0.79 eV higher (its largest move is Zn's 0.52 Å and its shortest new contact is Zn–Zn at 2.75 Å).", "The crystal lies above a mixture that has elemental Zr, so Zr's chemical potential in it may be above the element's, which would raise the energy by as much."]}, "run_times": {"this_property": ["The learned potential PET-OMat, relaxations of a supercell with a vacancy (47 atoms, 1 defect position): 38 s on 16 vCPUs (Intel Xeon).", "r²SCAN relaxation in a fixed cell, 4 runs (47 atoms, 3×3×3 k-mesh): from 45 s (5 steps) to 2.5 min (spin-polarised, 4 steps) on 16 vCPUs (Intel Xeon), summing to 6.3 min.", "r²SCAN single point, 11 runs: from 16 s (3 atoms, 2,400 k-points) to 4.3 min (47 atoms, 3×3×3 k-mesh, spin-polarised) on 16 vCPUs (Intel Xeon), summing to 24 min.", "r²SCAN single point (3 atoms, 432 k-points): 5 s on 4 vCPUs (Intel Xeon).", "r²SCAN relaxation in a fixed cell (47 atoms, 3×3×3 k-mesh, 5 steps): 6.6 min on 4 vCPUs (Intel Xeon).", "r²SCAN relaxation in a fixed cell (48 atoms, 3×3×3 k-mesh, 4 steps): 66 s on 16 vCPUs (Intel Xeon).", "r²SCAN single point, 3 runs (47 atoms, 3×3×3 k-mesh): from 2.8 min to 11 min (spin-polarised) on 4 vCPUs (Intel Xeon), summing to 20 min.", "r²SCAN single point (47 atoms, 150 k-points): 6.6 min on 16 vCPUs (Intel Xeon).", "Together these used 12 vCPU-hours.", "Its runs, timed or not, include those on the perfect crystal, but not any shared ones behind its element's energy.", "Besides those, the learned potential PET-OMat, relaxations with an atom of another element moved into the empty site: 6 min on 16 vCPUs (AMD EPYC), for 64 vacancies at once."]}}